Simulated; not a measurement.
{"formula": "Bi3MnO7", "space_group": "Pm", "property": "electronic permittivity and Born charges", "method": {"name": "HSE06 perturbation theory, with the ions held, on the structure from r²SCAN+U (U = 1.7 eV on Mn), in its magnetic order", "program": "dft", "known_error": "In our tests of HSE06 on 15 magnetic insulators, beside four in which it gave no value or didn't finish, the electronic permittivity was typically 6% from the measured one, and no crystal's mean error was much over 10%, except in two compounds of Eu, whose values were 20 and 51% too high."}, "notes": ["The indices and the reflectance, at normal incidence, hold well below the gap and above the vibrations, and the polarisability is by Clausius and Mossotti's relation. A single permittivity is a mean over directions, and the single index and the reflectance follow from the mean electronic permittivity. The principal indices are listed lowest first, and the birefringence is their spread.", "Tensors have x along a and y in the plane of a and b, and a Born tensor is that of the atom at its site's listed position, with a row for each direction of the field. An element's sites are numbered in the structure's order.", "The structure's stability wasn't tested in HSE06.", "The values leave out spin–orbit coupling.", "The remaining notes are on the crystal's structure and ground state.", "In our tests on oxides, the gap in r²SCAN with a U missed measured ones by 0.5 eV on average, and was about as often too wide as too narrow.", "r²SCAN+U can choose the wrong magnetic order, or give one to a crystal that really has none."], "caution": "Some of these results are doubtful; see the notes after them.", "structure": {"cell": {"a": 6.487, "b": 7.452, "c": 6.576, "beta": 106.5}, "sites": [["Bi", "1a", 0, 0, 0], ["Bi", "1a", 0.4125, 0, 0.5178], ["Bi", "1b", 0.4147, 0.5, 0.5872], ["Bi", "1b", 0.923, 0.5, 0.014], ["Bi", "2c", 0.8635, 0.2435, 0.4503], ["Mn", "2c", 0.4406, 0.2568, 0.0296], ["O", "1a", 0.0234, 0, 0.3417], ["O", "1a", 0.3844, 0, 0.0758], ["O", "1a", 0.768, 0, 0.6178], ["O", "1b", 0.0367, 0.5, 0.3376], ["O", "1b", 0.4772, 0.5, 0.9599], ["O", "1b", 0.7731, 0.5, 0.694], ["O", "2c", 0.1381, 0.2891, 0.9887], ["O", "2c", 0.3916, 0.2173, 0.7351], ["O", "2c", 0.5145, 0.2882, 0.3333], ["O", "2c", 0.7539, 0.2448, 0.0814]], "relaxed_in": "r²SCAN+U (U = 1.7 eV on Mn)", "starting_structure": "a calculated one from the Alexandria database"}, "values": {"electronic_permittivity": 7.02, "refractive_index": 2.65, "principal_refractive_indices": [2.602, 2.655, 2.694], "birefringence": 0.091, "reflectance_below_the_gap": 0.204, "electronic_polarisability_Å3_per_formula_unit": 24.3, "electronic_permittivity_tensor": [[6.77, 0, 0.02], [0, 7.26, 0], [0.02, 0, 7.04]], "born_charges_e": [{"site": "Bi1", "mean": 4.84, "tensor": [[4.49, 0, -0.2], [0, 5.38, 0], [0.04, 0, 4.66]]}, {"site": "Bi2", "mean": 4.84, "tensor": [[5.2, 0, 0.02], [0, 4.75, 0], [-0.62, 0, 4.56]]}, {"site": "Bi3", "mean": 4.99, "tensor": [[4.14, 0, -0.21], [0, 5.13, 0], [0.22, 0, 5.7]]}, {"site": "Bi4", "mean": 5.44, "tensor": [[5.85, 0, -0.24], [0, 5.56, 0], [-0.16, 0, 4.89]]}, {"site": "Bi5", "mean": 4.24, "tensor": [[3.9, -0.12, -0.55], [0.21, 4.89, -0.67], [-0.55, -0.48, 3.92]]}, {"site": "Mn", "mean": 5.19, "tensor": [[5.13, 0.79, 0.45], [1.16, 4.99, -0.86], [0.36, -0.45, 5.44]]}, {"site": "O1", "mean": -2.96, "tensor": [[-3.06, 0, 0.48], [0, -2.73, 0], [0.1, 0, -3.08]]}, {"site": "O2", "mean": -3.03, "tensor": [[-2.41, 0, -0.13], [0, -5.12, 0], [0.02, 0, -1.55]]}, {"site": "O3", "mean": -3.03, "tensor": [[-3.28, 0, -0.34], [0, -3.1, 0], [0.22, 0, -2.71]]}, {"site": "O4", "mean": -2.45, "tensor": [[-2.08, 0, 0], [0, -2.79, 0], [0.12, 0, -2.47]]}, {"site": "O5", "mean": -2.73, "tensor": [[-1.22, 0, 0.14], [0, -4.81, 0], [0.05, 0, -2.17]]}, {"site": "O6", "mean": -2.66, "tensor": [[-2.82, 0, -0.49], [0, -1.83, 0], [-0.47, 0, -3.33]]}, {"site": "O7", "mean": -2.77, "tensor": [[-4.17, 0.46, -0.37], [0.42, -2.98, 0.06], [-0.1, 0.04, -1.17]]}, {"site": "O8", "mean": -2.8, "tensor": [[-1.15, 0.04, 0.68], [0.1, -3.11, -0.73], [0.53, -0.4, -4.13]]}, {"site": "O9", "mean": -2.84, "tensor": [[-2.43, 0.12, 0.23], [0.08, -2.01, -0.4], [0.34, -0.09, -4.07]]}, {"site": "O10", "mean": -2.64, "tensor": [[-3.67, 0.03, 0.06], [0.15, -2.02, 0.32], [-0.34, 0.09, -2.23]]}]}, "ground_state": {"method": "r²SCAN+U", "program": "dft", "energy_above_hull_meV_per_atom": 54, "magnetic_order": "antiferromagnetic"}, "notes_on_the_results": {"notes": ["Where the gap without exact exchange is narrow or closed, as it is here, HSE06's electronic permittivity can be far off. In our test on PbS, as HSE06 relaxed it, it was 24% too low.", "The remaining notes are on the crystal's structure and ground state.", "The crystal's relaxation began in space group C222_1 with 22 atoms in the primitive cell, and didn't keep that symmetry.", "Against the structure on which the magnetic orders were first compared, the lowest one's relaxation strains the crystal by up to 1.9% and shifts atoms by up to 0.87 Å.", "The ground state's band edges weren't searched for again with spin–orbit coupling, so its gap with that may be too wide."]}, "run_times": {"this_property": ["HSE06 single point (44 atoms, 16 k-points, spin-polarised): 3.8 min on 16 vCPUs (AMD EPYC).", "HSE06 DFPT permittivity and Born charges with their ground state (44 atoms, 16 k-points, further k-points of its own for the field's response, spin-polarised): 48 min on 32 vCPUs (AMD EPYC).", "Together these used 27 vCPU-hours."]}}